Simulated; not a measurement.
{"formula": "Cd2Cl3F", "space_group": "C2/m", "property": "Bader charges", "method": {"name": "r²SCAN+rVV10, with Bader's analysis of the density", "program": "our DFT code", "known_error": "In our tests on over 100 crystals, our DFT code's and VASP's mean charges of an element differed by 0.01 e in the median, and by about 0.3 e at most, in perchlorates, where our DFT code's match a calculation with all the electrons."}, "notes": ["Sites are numbered by element in the order of the structure's list, and are given only where an element's atoms differ by 0.05 e or more.", "A Bader charge is not an oxidation state: in a salt it's usually smaller, and in an alloy it also counts how the atoms share the space.", "Our own script averages the atoms' charges, and gives any maximum of the density on a bond between two like atoms of a non-metal or metalloid to those atoms.", "The remaining notes are on the crystal's structure and ground state.", "The gap of a halide in r²SCAN+rVV10 is typically 25 to 35% too narrow, by our tests."], "values": {"mean_charges_e": {"Cd": 1.28, "Cl": -0.6, "F": -0.77}, "charges_of_unlike_sites_e": {"Cd1": 1.31, "Cd2": 1.26}, "mean_basin_volumes_Å3": {"Cd": 15.6, "Cl": 29.2, "F": 15.6}}, "structure": {"cell": {"a": 16.012, "b": 3.751, "c": 12.647, "beta": 130.05}, "sites": [["Cd", "4i", 0.227, 0, 0.1068], ["Cd", "4i", 0.267, 0, 0.6415], ["Cl", "4i", 0.1074, 0, 0.1794], ["Cl", "4i", 0.3645, 0, 0.5331], ["Cl", "4i", 0.3775, 0, 0.0872], ["F", "4i", 0.2053, 0, 0.7584]], "relaxed_in": "r²SCAN+rVV10", "starting_structure": "a calculated one from the Alexandria database"}, "ground_state": {"method": "r²SCAN+rVV10", "program": "our DFT code", "energy_above_hull_meV_per_atom": 47, "magnetic_order": "none"}, "notes_on_the_results": {"notes": ["The basins leave out 8% of the cell, where the density is under 0.001 electrons per bohr³."]}, "run_times": {"this_property": ["Our DFT code, r²SCAN+rVV10 single point with Bader charges (12 atoms, 135 k-points): 12 s on 16 vCPUs (Intel Xeon)."]}}